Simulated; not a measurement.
{"formula": "CsRbNaF3", "space_group": "P2_1/m", "property": "relaxed structure and formation energy", "method": {"name": "r²SCAN", "program": "dft", "known_error": "On oxides and halides in our tests, it missed measured formation enthalpies by 0.07 eV per atom and volumes by 1% on average. Its competing phases and elements may have used any of our builds. Put on one zero, their energies agreed within 0.13 meV per atom in nine of ten, but about one magnetic run in fifty ended in another state."}, "notes": ["A learned potential took the relaxation's first steps, and DFT finished it. No distortion of lower symmetry was looked for, except any that an order of spins or orbitals brings, so the crystal may be unstable against one.", "The hull is built from a list of measured and predicted phases of these elements, in the same method. Most of those were relaxed by a learned potential and then loosely by DFT, which in a few left the potential's cell as it was.", "A label such as F1 counts that element's sites, in the structure's order.", "The formation energy is relative to bcc Cs, bcc Rb, bcc Na and F₂ molecules.", "Our list of phases has no other structure of this formula, so none was compared.", "The gap of a halide in r²SCAN is typically 25 to 35% too narrow, by our tests."], "values": {"formation_energy_eV_per_atom": -2.861, "energy_above_hull_meV_per_atom": 32, "cohesive_energy_eV_per_atom": 3.72, "band_gap_eV": 6.34, "gap_is_direct": true, "least_direct_gap_eV": 6.34, "density_g_per_cm3": 4.08, "volume_Å3_per_atom": 20.23, "magnetic_order": "none", "dimensions_of_bonding": 3, "is_polar": false, "nearest_neighbours_Å": {"Na–F": 2.26, "Rb–F": 2.78, "Cs–F": 2.95}, "neighbours": {"Cs": "7 F (4 at 2.95, 1 at 3.07 and 2 at 3.18 Å)", "Rb": "6 F (2 at 2.78, 3 at 2.79 and 1 at 2.83 Å) [RbF₆ trigonal prism]", "Na": "5 F (1 at 2.26, 2 at 2.27 and 2 at 2.33 Å) [NaF₅ trigonal bipyramid]", "F1": "1 Na at 2.33 Å, 3 Rb (2 at 2.78 and 1 at 2.83 Å) and 2 Cs at 2.95 Å", "F2": "1 Na at 2.26 Å, 3 Rb at 2.79 Å and 2 Cs at 2.95 Å", "F3": "3 Na (2 at 2.27 and 1 at 2.33 Å) and 3 Cs (1 at 3.07 and 2 at 3.18 Å)"}, "shortest_distances_of_other_pairs_Å": {"Na–Na": 3.36, "Rb–Na": 3.46, "Cs–Na": 3.56, "Rb–Rb": 3.95, "Cs–Cs": 3.99}, "lowest_mixture_of_other_formulas": [{"formula": "CsF", "space_group": "Fm-3m", "share_of_atoms": 0.333, "formation_energy_eV_per_atom": -2.856, "structure_is_from": "the Materials Project"}, {"formula": "NaF", "space_group": "Fm-3m", "share_of_atoms": 0.333, "formation_energy_eV_per_atom": -2.951, "structure_is_from": "the Materials Project"}, {"formula": "RbF", "space_group": "Fm-3m", "share_of_atoms": 0.333, "formation_energy_eV_per_atom": -2.87, "structure_is_from": "the Materials Project"}], "energy_above_that_mixture_meV_per_atom": 32}, "structure": {"cell": {"a": 6.604, "b": 3.992, "c": 9.428, "beta": 102.44}, "sites": [["Cs", "2e", 0.1538, 0.25, 0.1755], ["Rb", "2e", 0.7372, 0.25, 0.4424], ["Na", "2e", 0.3787, 0.25, 0.8645], ["F", "2e", 0.0715, 0.25, 0.6872], ["F", "2e", 0.5424, 0.25, 0.6777], ["F", "2e", 0.6876, 0.25, 0.0394]], "relaxed_in": "r²SCAN", "before_relaxation": {"source": "a calculated one from the Alexandria database", "space_group": "P2_1/m", "cell": {"a": 6.687, "b": 4.032, "c": 9.718, "beta": 102.09}, "sites": [["Cs", "2e", 0.1501, 0.25, 0.1774], ["Rb", "2e", 0.7359, 0.25, 0.4432], ["Na", "2e", 0.379, 0.25, 0.8657], ["F", "2e", 0.0714, 0.25, 0.6841], ["F", "2e", 0.5419, 0.25, 0.678], ["F", "2e", 0.6929, 0.25, 0.0364]]}}, "notes_on_the_results": {"notes": ["Through its 5 F, Na shares edges with 2 Na, and corners with 2 Na (Na–F–Na 123°). That count leaves out Cs and Rb.", "No moments survive from a start with parallel spins.", "The band gap is direct, at Γ."]}, "run_times": {"relaxation_and_ground_state": ["The learned potential PET-MAD, first guess at the structure, which DFT may not use (12 atoms): 13 s on 4 vCPUs (AMD EPYC).", "r²SCAN single point, 2 runs (12 atoms): 12 s (36 k-points, spin-polarised) and 20 s (150 k-points) on 4 vCPUs (Intel Xeon).", "r²SCAN relaxation (12 atoms, 36 k-points, 4 steps): 16 s on 4 vCPUs (Intel Xeon).", "r²SCAN single point with band energies (12 atoms, 36 k-points, bands at 108 k-points): 9 s on 16 vCPUs (AMD EPYC).", "r²SCAN single point with band energies (12 atoms, 36 k-points, bands at 5 k-points): 10 s on 4 vCPUs (Intel Xeon).", "Together these used 7.1 vCPU-minutes."]}}